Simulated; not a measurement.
{"material": "amorphous W₇₆La₂₄", "nominal_atomic_percent": {"La": 24.0, "W": 76.0}, "how_its_cells_were_made": "The learned potential PET-MAD-S 1.6 cooled 6 melts of about 100 atoms (starting temperature 2700 to 2900 K) at 21 to 23 K/ps, with its pressure corrected to DFT's, to 45% of their starting temperature, and then to 300 K in a few ps. VASP, in r²SCAN at one k-point, without spin, then relaxed each glass's atoms and volume at 0 K. So fast a quench leaves more disorder than a real glass has, and the composition may really crystallise or unmix.", "caution": "Some of these results are doubtful; see the notes after them.", "cell": "Number 3 of 6. One cell's values scatter about the glass's.", "atoms_in_the_cell": {"La": 24, "W": 76}, "structure": {"method": "A learned potential's quench, relaxed in r²SCAN by VASP.", "cubic_cell_side_angstrom": 12.955, "positions_angstrom": {"La": [[2.36, 6.72, 10.36], [4.86, 12.1, 5.88], [9.74, 10.72, 9.26], [9.89, 9.48, 2.03], [3.79, 7.1, 6.31], [12.76, 9.79, 4.1], [4.1, 9.55, 10.46], [6.18, 8.0, 2.0], [0.03, 7.39, 6.95], [9.94, 8.48, 5.29], [10.57, 7.17, 9.26], [6.33, 12.42, 10.02], [1.42, 10.56, 12.84], [6.93, 8.15, 8.31], [0.07, 9.45, 9.85], [3.03, 3.9, 7.85], [2.01, 10.55, 7.0], [1.08, 7.07, 3.32], [7.0, 11.83, 2.85], [3.22, 10.15, 2.89], [4.56, 12.3, 12.82], [0.25, 7.5, 0.31], [8.12, 10.78, 6.11], [7.85, 10.12, 12.29]], "W": [[12.28, 0.26, 0.24], [4.01, 0.76, 8.12], [0.19, 4.74, 5.91], [1.8, 2.46, 2.74], [0.6, 2.39, 5.03], [3.42, 2.46, 0.3], [10.14, 12.58, 4.03], [2.21, 4.74, 0.74], [11.24, 10.81, 12.43], [10.18, 0.2, 6.78], [5.35, 4.8, 0.64], [4.24, 6.02, 3.04], [9.87, 12.47, 1.35], [10.73, 4.74, 7.03], [10.87, 6.66, 2.22], [8.58, 6.38, 3.49], [5.5, 5.95, 9.53], [1.78, 0.22, 1.42], [5.92, 2.19, 6.74], [5.65, 7.04, 11.88], [12.67, 4.24, 3.09], [8.12, 0.97, 5.39], [12.59, 12.34, 8.06], [11.41, 10.7, 6.59], [8.42, 6.03, 0.73], [12.44, 11.99, 2.5], [3.68, 1.83, 10.42], [0.14, 4.47, 8.87], [0.4, 2.76, 0.47], [6.46, 6.54, 4.91], [11.33, 4.53, 0.73], [2.38, 4.57, 4.39], [6.08, 1.84, 4.13], [6.14, 2.86, 9.27], [9.86, 12.92, 11.54], [1.61, 0.8, 11.76], [4.24, 3.39, 2.71], [12.43, 12.88, 5.36], [8.26, 5.01, 9.11], [10.68, 2.64, 5.0], [12.11, 2.23, 7.24], [9.7, 3.97, 2.72], [2.19, 12.33, 9.65], [11.81, 1.62, 2.72], [7.81, 0.63, 0.04], [10.46, 7.26, 12.53], [1.78, 12.93, 4.13], [8.1, 7.09, 11.21], [6.98, 4.68, 11.4], [3.99, 0.63, 2.79], [5.99, 2.26, 11.86], [12.43, 5.09, 11.32], [6.02, 1.86, 1.51], [10.69, 1.0, 9.23], [10.91, 5.54, 4.63], [1.73, 0.68, 6.79], [4.27, 4.38, 11.19], [8.62, 1.64, 2.78], [12.45, 12.34, 10.67], [7.89, 0.67, 8.1], [3.47, 2.03, 5.17], [10.26, 2.06, 0.39], [10.74, 3.79, 9.41], [8.59, 2.28, 10.65], [6.83, 4.46, 2.86], [3.64, 6.84, 0.56], [0.79, 1.6, 9.24], [11.91, 2.23, 11.25], [6.48, 4.8, 7.27], [8.05, 3.8, 5.1], [9.73, 4.73, 11.57], [8.94, 2.83, 7.48], [7.99, 3.4, 0.54], [1.66, 3.56, 11.08], [8.57, 6.1, 6.44], [5.05, 4.32, 5.13]]}}, "density": {"method": "The volume that VASP's r²SCAN gave after the learned potential's quench.", "known_error": "Against 31 measured amorphous metals it was 3% high on average, and its root-mean-square error in a change was 9%.", "g_per_cm3": 13.2}, "resistivity": {"method": "Calculated by the Kubo–Greenwood formula, in r²SCAN without spin, by our plane-wave PAW DFT code, at 500 eV on a shifted 3×3×3 mesh. The formula's delta function is broadened to a half-width of 0.1 eV at 1/e of its height. The conductivity is averaged over the axes. The structure is VASP's relaxed one, with no thermal motion, so the temperature enters only by the Fermi function. Spin–orbit coupling, localisation beyond the cell, and a real sample's impurities, voids and surfaces are left out.", "known_error": "It narrowly missed our bar on 93 measured amorphous metals with under 40% of Mn, Fe and Co. It was about 10% low on average, and the root-mean-square error of the logarithm was 26% (32% among films), against 53% for one constant. By a split made afterwards, the 71 that are based on transition metals give 21% against 28%, with 83% of clearly different pairs in the right order, where our bar is 85%. All ten that measure over 300 µΩ cm came out at 0.4 to 0.7 of that. Only one of the 93 held nitrogen, and none was a boride or phosphide of an early transition metal.", "at_300_k_microohm_cm": 159.0, "at_other_broadenings_microohm_cm": {"0.05 eV": 159.0, "0.2 eV": 151.0, "0.4 eV": 145.0}, "notes_on_the_results": {"cautions": ["Among the checked alloys that were calculated at 100 to 200 µΩ cm, one constant did as well as this method (22%), so a small difference from another such alloy may not be real."]}}, "density_of_states": {"method": "Our sums over the same levels, in r²SCAN without spin, by our plane-wave PAW DFT code, each broadened by exp(−x²/s²) with s = 0.15 eV, and counting both spins.", "known_error": "It wasn't checked against measurements. A measured Sommerfeld coefficient is larger than the bare one, by the electrons' coupling to vibrations and spins.", "at_the_fermi_level_per_ev_and_atom": 0.85}, "notes_on_the_results": {"caution": ["Some or all of this alloy's cells have partly unmixed, into domains about as wide as a cell. So the values can depend on the cell's size, and needn't be a uniform glass's."]}, "run_times": ["r²SCAN ground state and Kubo–Greenwood sums in our DFT code (100 atoms): 562 s on 16 vCPUs (AMD EPYC)."]}